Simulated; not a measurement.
{"material": "amorphous Ge₅₀Sn₁₀Te₂₃S₁₇", "nominal_atomic_percent": {"Ge": 50.0, "S": 17.0, "Sn": 10.0, "Te": 23.0}, "how_its_cells_were_made": "A learned potential (a NEP) cooled 6 melts of about 100 atoms (starting temperature 1200 K) at 0.7 K/ps, under 0.3 GPa, and another, PET-MAD, annealed them. VASP, in r²SCAN+rVV10 without spin, then relaxed each glass's atoms and volume at 0 K. The melts were cooled under a load, which was chosen to bring six trial glasses near their measured densities. So fast a quench leaves more disorder than a real glass has, and the composition may really crystallise or unmix.", "cells": 6, "density": {"method": "The volume that VASP's r²SCAN+rVV10 gave after the learned potential's quench.", "known_error": "It was about 4% under the measured density in 32 chalcogenide glasses and films.", "g_per_cm3": 5.17}, "thermal_conductivity": {"method": "Calculated by the harmonic theory of Allen and Feldman, in r²SCAN+rVV10 without spin, by our plane-wave PAW DFT code. That relaxed each cell's atoms again at its volume, to 0.003 eV/Å, and found its force constants by perturbation theory, at 300 eV and Γ. They were interpolated to 4×4×4 wavevectors. The long-ranged forces of the Born charges are left out in every cell, and the levels there are smeared by 0.05 eV. A mode's diffusivity sums its couplings to the others by the heat flux, and we gave that sum's delta function a Gaussian's standard deviation of 0.41 to 0.43 meV, which is four spacings of the lower half of the modes. The modes have Bose–Einstein statistics, and the structure is frozen at every temperature. Anharmonicity, the long free paths of sound waves, any electrons' heat and a film's interfaces are left out.", "known_error": "It usually reads low, and it failed its check on changes. For about 35 chalcogenide glasses and films at room temperature, it gave a median of about 0.75 of the measured value, and 0.6 to 1.15 for eight in ten. Most bulk selenides read about 0.7, as did Ge₂Sb₂Te₅, the best-measured film, while one laboratory's films and two Te-rich glasses mostly read high. It followed the changes among bulk Ge–Ga–Se glasses, but among like tellurides it did worse than assuming none. Other temperatures are unchecked, and many such glasses soften or crystallise below 600 K.", "numerical_tests": "In tests on about ten chalcogenide cells, another k-point moved the value at 300 K by up to 4%, and the recommended 500 eV by about 1% at most. Leaving out the Born charges' forces lowered it by 2 to 6%. VASP's force constants, with our own sum, gave 7% more in one cell. Twice the atoms moved GeSe₂'s by −1 ± 3%.", "at_300_k_w_per_m_k": 0.203, "its_standard_error_over_the_cells": 0.006, "by_cell_at_300_k_w_per_m_k": {"1": 0.201, "2": 0.207, "3": 0.194, "4": 0.225, "5": 0.209, "6": 0.184}, "thermal_diffusivity_at_300_k_mm2_per_s": 0.138, "by_temperature_w_per_m_k": {"100 K": 0.181, "150 K": 0.194, "200 K": 0.199, "250 K": 0.202, "300 K": 0.203, "400 K": 0.205, "500 K": 0.206, "600 K": 0.206}, "notes_on_the_results": {"cautions": ["Cell 3: Its response to a field was very uneven, or off by over 10% by the program's estimate, so it was run again without the field."]}}, "minimum_thermal_conductivity": {"method": "Cahill and Pohl's formula, for comparison, with the speeds of sound from Voigt's averages of VASP's r²SCAN+rVV10 elastic constants. For those a learned potential proposed how the ions follow a strain.", "known_error": "It reads high. For about 35 chalcogenides, the value at 300 K was a median 1.3 times the measured one, and 1.1 to 2.1 for eight in ten. Such cells' Young's moduli average about 14% under the measured ones, so the speeds are probably a little low.", "longitudinal_and_transverse_speeds_km_per_s": [3.18, 1.8], "at_300_k_w_per_m_k": 0.41, "at_high_temperature_w_per_m_k": 0.42}, "thermodynamics": {"method": "Our harmonic sums over the same r²SCAN+rVV10 modes of our DFT code, at constant volume.", "known_error": "They weren't checked against measurements. They leave out anharmonicity, expansion, the glass transition and the configurational entropy.", "heat_capacity_j_per_g_k": {"100 K": 0.21, "150 K": 0.25, "200 K": 0.269, "250 K": 0.279, "300 K": 0.286, "400 K": 0.292, "500 K": 0.295, "600 K": 0.297}, "vibrational_entropy_at_300_k_j_per_k_and_mole_of_atoms": 40.2, "zero_point_energy_mev_per_atom": 26.6}, "vibrations": {"method": "Our sums over the same harmonic r²SCAN+rVV10 modes and Allen–Feldman diffusivities of our DFT code, with the cells pooled. A participation ratio is 1 where all atoms share a mode's energy equally.", "known_error": "They weren't checked against measurements. In four cells of various glasses, VASP's wavenumbers agreed within about 5 cm⁻¹ (root mean square). So small a cell describes the lowest band poorly, and overstates a localised mode's participation ratio.", "columns": ["per cent of the modes", "their mean diffusivity in mm²/s", "per cent of the conductivity at 300 K", "their mean participation ratio at Γ"], "by_wavenumber_per_cm": {"0 to 20": [1.0, 0.82, 6.2, 0.2], "20 to 40": [6.3, 0.347, 16.7, 0.31], "40 to 60": [11.3, 0.259, 22.3, 0.4], "60 to 80": [12.3, 0.21, 19.6, 0.45], "80 to 100": [9.7, 0.152, 11.1, 0.42], "100 to 120": [7.1, 0.12, 6.4, 0.34], "120 to 140": [6.9, 0.099, 5.1, 0.29], "140 to 160": [6.3, 0.08, 3.7, 0.26], "160 to 180": [6.6, 0.06, 2.9, 0.23], "180 to 200": [5.9, 0.045, 1.9, 0.19], "200 to 220": [5.0, 0.038, 1.3, 0.15], "220 to 240": [4.9, 0.029, 1.0, 0.14], "240 to 260": [4.9, 0.028, 0.9, 0.14], "260 to 280": [4.0, 0.021, 0.6, 0.1], "280 to 300": [2.3, 0.011, 0.2, 0.06], "300 to 320": [1.8, 0.005, 0.1, 0.04], "320 to 340": [1.9, 0.009, 0.1, 0.04], "340 to 360": [1.1, 0.003, 0.0, 0.03], "360 to 380": [0.7, 0.0, 0.0, 0.02], "380 to 400": [0.1, 0.0, 0.0, 0.02]}}, "run_times": ["r²SCAN+rVV10 relaxation, perturbation theory and Allen–Feldman sums in our DFT code, 6 runs (100 atoms): 662 to 864 s each on 16 vCPUs (AMD EPYC).", "r²SCAN+rVV10 relaxation, perturbation theory with a field and Allen–Feldman sums in our DFT code (100 atoms): 836 s on 16 vCPUs (AMD EPYC)."]}